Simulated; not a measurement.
{"formula": "C13H15ClN2O6", "space_group": "P2_1", "property": "Bader charges", "method": {"name": "r²SCAN+rVV10, with Bader's analysis of the density", "program": "our DFT code", "known_error": "In our tests on over 100 crystals, our DFT code's and VASP's mean charges of an element differed by 0.01 e in the median, and by about 0.3 e at most, in perchlorates, where our DFT code's match a calculation with all the electrons."}, "notes": ["Sites are numbered by element in the order of the structure's list, and are given only where an element's atoms differ by 0.05 e or more.", "A Bader charge is not an oxidation state: in a salt it's usually smaller, and in an alloy it also counts how the atoms share the space.", "Our own script averages the atoms' charges, and gives any maximum of the density on a bond between two like atoms of a non-metal or metalloid to those atoms.", "The remaining notes are on the crystal's structure and ground state.", "In a crystal of molecules, the gap in r²SCAN+rVV10 was typically 35 to 45% narrower than by G₀W₀ in our tests."], "caution": "The crystal's structure or ground state is in some doubt; see the notes after the results.", "structure": {"cell": {"a": 5.069, "b": 10.542, "c": 13.022, "beta": 92.07}, "sites": [["C", "2a", 0.0385, -0.0048, 0.0631], ["C", "2a", 0.0667, 0.9556, 0.9633], ["C", "2a", 0.0704, 0.4472, 0.2236], ["C", "2a", 0.098, 0.5004, 0.1175], ["C", "2a", 0.1687, 0, 0.7215], ["C", "2a", 0.1581, 0.5826, 0.9115], ["C", "2a", 0.2328, 0.9147, 0.6308], ["C", "2a", 0.2573, 0.3418, 0.6424], ["C", "2a", 0.3258, 0.2067, 0.6681], ["C", "2a", 0.2895, 0.5878, 0.0953], ["C", "2a", 0.3224, 0.6267, 0.994], ["C", "2a", 0.4014, 0.7077, 0.5924], ["C", "2a", 0.3022, 0.1953, 0.4022], ["H", "2a", 0.0585, 0.3523, 0.6087], ["H", "2a", 0.0655, 0.6609, 0.3179], ["H", "2a", 0.0494, 0.3445, 0.2177], ["H", "2a", 0.2185, 0.887, 0.9472], ["H", "2a", 0.3029, 0.6211, 0.6161], ["H", "2a", 0.2683, 0.3973, 0.7134], ["H", "2a", 0.2479, 0.4667, 0.2708], ["H", "2a", 0.2105, 0.2844, 0.4244], ["H", "2a", 0.3409, 0.9951, 0.7742], ["H", "2a", 0.3284, 0.6779, 0.8129], ["H", "2a", 0.4022, 0.3795, 0.5906], ["H", "2a", 0.3256, 0.7351, 0.5163], ["H", "2a", 0.2414, 0.1211, 0.4547], ["H", "2a", 0.4167, 0.6279, 0.1551], ["H", "2a", 0.231, 0.1701, 0.3247], ["O", "2a", 0.2017, 0.9422, 0.5412], ["O", "2a", 0.1795, 0.6171, 0.8144], ["O", "2a", 0.3247, 0.8037, 0.6663], ["O", "2a", 0.3132, 0.2427, 0.9542], ["O", "2a", 0.4339, 0.2479, 0.1155], ["O", "2a", 0.5566, 0.1678, 0.6717], ["N", "2a", 0.124, 0.1299, 0.6911], ["N", "2a", 0.4627, 0.2104, 0.025], ["Cl", "2a", 0.237, 0.9331, 0.1612]], "relaxed_in": "r²SCAN+rVV10", "starting_structure": "a measured one from the Crystallography Open Database"}, "values": {"mean_charges_e": {"C": 0.39, "H": 0.13, "O": -0.98, "N": -0.51, "Cl": -0.21}, "charges_of_unlike_sites_e": {"C1": 0.1, "C2": 0.03, "C3": 0.03, "C4": 0.05, "C5": 0.41, "C6": 0.71, "C7": 1.66, "C8": -0.05, "C9": 1.51, "C10": 0.01, "C11": 0.29, "C12": 0.4, "C13": -0.03, "H1": 0.07, "H2": 0.5, "H3": 0.06, "H4": 0.07, "H5": 0.05, "H6": 0.06, "H7": 0.06, "H8": 0.01, "H9": 0.06, "H10": 0.65, "H11": 0.06, "H12": 0.08, "H13": 0.08, "H14": 0.13, "H15": 0.03, "O1": -1.24, "O2": -1.19, "O3": -1.16, "O4": -0.46, "O5": -0.55, "O6": -1.27, "N1": -1.31, "N2": 0.29}, "mean_basin_volumes_Å3": {"C": 8.4, "H": 5.6, "O": 16.0, "N": 10.4, "Cl": 30.3}}, "ground_state": {"method": "r²SCAN+rVV10", "program": "our DFT code", "energy_above_hull_meV_per_atom": 309, "magnetic_order": "none"}, "notes_on_the_results": {"notes": ["The remaining notes are on the crystal's structure and ground state.", "The crystal's relaxation moved far from the starting structure."]}, "run_times": {"this_property": ["Our DFT code, r²SCAN+rVV10 single point with Bader charges (74 atoms, 72 k-points): 65 s on 16 vCPUs (Intel Xeon)."]}}